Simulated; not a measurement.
{"formula": "Ni3O4", "space_group": "Fd-3m", "property": "Bader charges", "method": {"name": "r²SCAN+U (U = 2.4 eV on Ni), with Bader's analysis of the density", "program": "our DFT code", "known_error": "In our tests on over 100 crystals, our DFT code's and VASP's mean charges of an element differed by 0.01 e in the median, and by about 0.3 e at most, in perchlorates, where our DFT code's match a calculation with all the electrons."}, "notes": ["Sites are numbered by element in the order of the structure's list, and are given only where an element's atoms differ by 0.05 e or more.", "A Bader charge is not an oxidation state: in a salt it's usually smaller, and in an alloy it also counts how the atoms share the space.", "Our own script averages the atoms' charges, and gives any maximum of the density on a bond between two like atoms of a non-metal or metalloid to those atoms.", "Electrons between the atoms, as in an electride, count as an atom's unless the density has a maximum there.", "The remaining notes are on the crystal's structure and ground state.", "r²SCAN+U can choose the wrong magnetic order, or give one to a crystal that really has none."], "caution": "The crystal's structure or ground state is in some doubt; see the notes after the results.", "structure": {"origin_choice": 2, "cell": {"a": 8.172}, "sites": [["Ni", "8a", 0.125, 0.125, 0.125], ["Ni", "16d", 0.5, 0.5, 0.5], ["O", "32e", 0.2571, 0.2571, 0.2571]], "relaxed_in": "r²SCAN+U (U = 2.4 eV on Ni)", "starting_structure": "a guess, made by putting other elements into another crystal's structure, and relaxing or resizing it with learned potentials"}, "values": {"mean_charges_e": {"Ni": 1.43, "O": -1.07}, "charges_of_unlike_sites_e": {"Ni1": 1.47, "Ni2": 1.4}, "mean_basin_volumes_Å3": {"Ni": 8.3, "O": 10.8}}, "ground_state": {"method": "r²SCAN+U", "program": "our DFT code", "energy_above_hull_meV_per_atom": 51, "magnetic_order": "ferrimagnetic"}, "notes_on_the_results": {"notes": ["The remaining notes are on the crystal's structure and ground state.", "The crystal's relaxation began in space group I4_1/amd with 14 atoms in the primitive cell, and ended within 0.03 Å of the higher symmetry of space group Fd-3m.", "The Ni ions lie on a symmetry axis and, by a rough count from the net moment, may have their d level partly filled, and no run started from a Jahn–Teller distortion that alternates from ion to ion. So r²SCAN+U could have missed a gap that needs such a distortion, or an order of the orbitals or charges.", "The crystal comes out as a metal with its U, which suits insulators: a U favours moments, and an order of charges or orbitals that would open a gap can be missed."]}, "run_times": {"this_property": ["Our DFT code, r²SCAN+U single point with Bader charges (14 atoms, 9×9×9 k-mesh, spin-polarised): 49 s on 4 vCPUs (AMD EPYC)."]}}